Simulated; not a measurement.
{"formula": "Li3CrO4Cl", "space_group": "P4/nmm", "property": "relaxed structure and formation energy", "method": {"name": "r²SCAN", "program": "dft", "known_error": "On oxides and halides in our tests, it missed measured formation enthalpies by 0.07 eV per atom and volumes by 1% on average. Its competing phases and elements may have used any of our builds. Put on one zero, their energies agreed within 0.13 meV per atom in nine of ten, but about one magnetic run in fifty ended in another state."}, "notes": ["A learned potential took the relaxation's first steps, and DFT finished it. No distortion of lower symmetry was looked for, except any that an order of spins or orbitals brings, so the crystal may be unstable against one.", "The hull is built from a list of measured and predicted phases of these elements, in the same method. Most of those were relaxed by a learned potential and then loosely by DFT, which in a few left the potential's cell as it was.", "In our tests the cohesive energies of 22 transition metals missed by 0.4 eV per atom on average, and a compound carries its elements' errors in proportion.", "A label such as Li1 counts that element's sites, in the structure's order.", "The formation energy is relative to bcc Li, antiferromagnetic bcc Cr, Cl₂ molecules and O₂ molecules.", "Our list of phases has no other structure of this formula, so none was compared.", "The relaxed crystal is itself among the listed phases, one from the Materials Project.", "In a chromate or an alkali metal's vanadate, the gap in r²SCAN can be too wide, as four were by 15 to 23% in our tests."], "structure": {"origin_choice": 2, "cell": {"a": 6.71, "c": 4.783}, "sites": [["Li", "2c", 0.25, 0.25, 0.3452], ["Li", "4d", 0, 0, 0], ["Cr", "2b", 0.75, 0.25, 0.5], ["Cl", "2c", 0.25, 0.25, 0.8252], ["O", "8i", 0.25, 0.5548, 0.2924]], "relaxed_in": "r²SCAN", "before_relaxation": {"source": "a calculated one from the Materials Project", "space_group": "P4/nmm", "origin_choice": 2, "cell": {"a": 6.813, "c": 4.863}, "sites": [["Li", "2c", 0.25, 0.25, 0.3557], ["Li", "4d", 0, 0, 0], ["Cr", "2b", 0.75, 0.25, 0.5], ["Cl", "2c", 0.25, 0.25, 0.8346], ["O", "8i", 0.25, 0.5544, 0.2934]]}}, "values": {"formation_energy_eV_per_atom": -2.111, "energy_above_hull_meV_per_atom": 15, "cohesive_energy_eV_per_atom": 4.43, "band_gap_eV": 2.84, "gap_is_direct": true, "least_direct_gap_eV": 2.84, "density_g_per_cm3": 2.66, "volume_Å3_per_atom": 11.96, "magnetic_order": "none", "dimensions_of_bonding": 3, "is_polar": false, "nearest_neighbours_Å": {"Cr–O": 1.64, "Li–O": 2.06, "Li–Cl": 2.3}, "neighbours": {"Li1": "4 O at 2.06 Å and 2 Cl at 2.30 and 2.49 Å [LiO₄Cl₂ octahedron, angles 83 to 97°]", "Li2": "4 O at 2.21 Å and 2 Cl at 2.52 Å [LiO₄Cl₂ octahedron, angles 79 to 101°]", "Cr": "4 O at 1.64 Å [CrO₄ tetrahedron]", "Cl": "6 Li (1 at 2.30, 1 at 2.49 and 4 at 2.52 Å)", "O": "1 Cr at 1.64 Å and 3 Li (1 at 2.06 and 2 at 2.21 Å)"}, "shortest_distances_of_other_pairs_Å": {"Li–Li": 2.89, "Li–Cr": 3.37}, "lowest_mixture_of_other_formulas": [{"formula": "Li2CrO4", "space_group": "R-3", "share_of_atoms": 0.778, "formation_energy_eV_per_atom": -2.143, "structure_is_from": "the Materials Project"}, {"formula": "LiCl", "space_group": "Fm-3m", "share_of_atoms": 0.222, "formation_energy_eV_per_atom": -2.071, "structure_is_from": "the Materials Project"}], "energy_above_that_mixture_meV_per_atom": 15}, "notes_on_the_results": {"notes": ["Through its 2 Cl and 4 O, Li1 shares faces with 4 Li, and corners with 6 Li (Li–Cl–Li 109 to 180°) and 4 Cr. Through its 2 Cl and 4 O, Li2 shares faces with 2 Li, edges with 4 Li, and corners with 4 Li (Li–Cl–Li 109 to 141°) and 4 Cr. Through its 4 O, Cr shares corners with 12 Li.", "No moments survive from a start with parallel spins.", "The band gap is direct, at Γ."]}, "run_times": {"relaxation_and_ground_state": ["r²SCAN single point, 2 runs (18 atoms): 16 s (48 k-points, spin-polarised) and 17 s (180 k-points) on 4 vCPUs (Intel Xeon).", "r²SCAN relaxation (18 atoms, 48 k-points, 5 steps): 13 s on 4 vCPUs (Intel Xeon).", "r²SCAN single point with band energies, 2 runs (18 atoms, 48 k-points): 8 s (bands at 13 k-points) and 14 s (bands at 46 k-points) on 4 vCPUs (Intel Xeon).", "Together these used 4.5 vCPU-minutes."]}}